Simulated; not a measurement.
{"formula": "Ag4USe5", "space_group": "I4/m", "property": "magnetic ground state among collinear orders", "method": {"name": "r²SCAN", "program": "dft", "known_error": "On compounds of Ce, Yb and the actinides in our tests, it told rightly whether a magnet has a net moment or is an antiferromagnet in 29 of 41, and gave moments to 30 of 43 that have no magnetic order. Its competing phases and elements may have used any of our builds. Put on one zero, their energies agreed within 0.13 meV per atom in nine of ten, but about one magnetic run in fifty ended in another state."}, "notes": ["The moments are spins alone, and a site's is that within a sphere whose radius is about 0.4 of its atom's shortest bond.", "A label such as Se1 counts that element's sites, in the structure's order.", "The values with spin–orbit coupling rest on a further run, with no atom moved and the spins started along c. All the others leave it out. A small change in an actinide's spin doesn't show that the coupling matters little.", "A partly filled 5f shell has several states in r²SCAN, and a calculation can end in one that is up to 0.1 eV per atom above the lowest, with another gap and another ranking of the magnetic orders.", "The moments on uranium are the spins alone, without the orbital moment, which opposes the spin and is usually as large or larger. The real moments on uranium, and their order, may be quite different, or they may vanish.", "r²SCAN puts the filled 5f levels of uranium too high and the empty ones too low, which can close a gap.", "r²SCAN can give a metal moments that are too large, or that the real one lacks, and can choose the wrong order."], "caution": "Some of these results are doubtful; see the notes after them.", "values": {"magnetic_order": "antiferromagnetic", "kind_of_order_is_decided_in_this_method": true, "net_moment_μB_per_formula_unit": 0.0, "site_moments_μB": {"U": [1.49, -1.49], "Se1": [0.06, -0.06], "Se2": [0.07, -0.07]}, "with_spin_orbit": {"sizes_of_spin_moments_μB": {"U": 1.33}}, "without_it_on_the_same_k_points": {"sizes_of_spin_moments_μB": {"U": 1.49}}, "list_of_orders": [{"order": "the ground state's order (spins opposed in none of the U–U pairs at 5.60 Å and all at 6.91 Å)", "energy_meV_per_magnetic_atom": -8.1}, {"order": "spins opposed in none of the U–U pairs at 5.60 Å and half at 6.91 Å", "energy_meV_per_magnetic_atom": -3.2}, {"order": "spins opposed in all of the U–U pairs at 5.60 Å and half at 6.91 Å", "energy_meV_per_magnetic_atom": -1.7}, {"order": "parallel spins", "energy_meV_per_magnetic_atom": 0}]}, "structure": {"cell": {"a": 8.939, "c": 5.593}, "sites": [["Ag", "8h", 0.209, 0.3909, 0], ["U", "2a", 0, 0, 0], ["Se", "2b", 0, 0, 0.5], ["Se", "8h", 0.0837, 0.7013, 0]], "relaxed_in": "r²SCAN", "starting_structure": "a calculated one from the Alexandria database"}, "ground_state": {"method": "r²SCAN", "program": "dft", "energy_above_hull_meV_per_atom": 23}, "notes_on_the_results": {"notes": ["By their coarse meshes of k-points, the list's energies can be several meV off.", "Spins are parallel out to 5.59 Å, and opposed in all of the U–U pairs at 6.91 Å and in none at 8.94 Å. The spins form alternating (100) layers, 4.5 Å apart. The pairs that Se bridges at over 140° are U–Se–U at 5.59 Å (180°), all parallel.", "This is the lowest state found from seven collinear starts. The list's distances and energies, per U, are from rougher runs with fewer k-points, on the structure relaxed from parallel spins. With the two compared states relaxed and with the full k-points, this state lies 6.8 meV per U below parallel spins. The list leaves out the state without moments, which lies at +589."]}}